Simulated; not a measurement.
{"material": "amorphous Ge₀.₉La₀.₁O₁.₄₂N₀.₃₅ on GaN", "family": "amorphous insulators on GaN and silicon carbide", "design": {"channel": "GaN", "host": "Ge", "guest": "La", "share": 0.1, "nitrogen": 0.2}, "what": "one cell of amorphous Ge₀.₉La₀.₁O₁.₄₂N₀.₃₅", "formula": "La4Ge36N14O57", "method": "Quenched from the melt with the learned potential PET-MAD, which also gave the vibrations, and relaxed with its cell in r²SCAN (our DFT code). The gap with vibrations is from one snapshot, so its difference from the gap at rest is noisy. A gap is at Γ. It passes over one filled level for every 20 anions, and up to as many empty ones that are spread over fewer than ten atoms. The optical permittivity is from r²SCAN in VASP.", "check_against_measurements": {"summary": "Barriers for holes were compared with 18 photoemission values from three groups, mostly of simple oxides on GaN. A change of insulator within one group's values was 0.63 eV off, against 1.03 eV for predicting no change, but among the metal oxides alone it was hardly better than predicting no change. Barriers for electrons failed the same check (1.6 eV off, no better than no change), and oxynitrides, the interface's own dipole and the other properties are unchecked.", "properties": {"barrier for holes": {"bar": "missed, with an error in a change of 0.63 eV, where 0.5 was allowed and predicting no change gives 1.03", "least_change_taken_as_resolved": "0.65 eV"}}, "failed": {"barrier for electrons": "an error in a change of 1.63 eV, against a bar of 0.50 and 1.60 for predicting no change"}}, "known_limit": "Against 12 measured cases on GaN and SiC, ten of this method's conduction edges were within about 0.8 eV, as often high as low. MgO's was about 3 eV too low, and that of an oxide of Al and Ti 1.5 eV too high. So a change in the barrier for electrons between insulators was no better than predicting none.", "caveats": ["By our own rule, a cell is partly crystallised if its cations' strongest Bragg peak is over half a perfect crystal's. Glassy ones have 0.15 to 0.4 of it, and some lie between.", "The hybrid's gaps of these glasses can miss those of real films by about 2 eV either way. Silica's is 9.9 eV against a measured 8.9 (Afanas'ev and Stesmans, 2000), and MgO's barriers on GaN are 2.3 eV for holes and 0.1 for electrons, against a measured 1.2 and 2.8 (Supardan and colleagues, 2019)."], "quench_ps": 15.0, "partly_crystallised": false, "density_g_cm3": 4.265, "optical_permittivity_zz": 3.154, "gap_ev": {"r2scan": 2.861, "hse06": 3.939, "dielectric_dependent_pbe0": 5.334, "dielectric_dependent_pbe0_with_vibrations": 5.18}, "cations": {"Ge": {"anions_around": 4.139, "median_bond_angstrom": 1.783}, "La": {"anions_around": 6.75, "median_bond_angstrom": 2.596}}, "largest_force_left_ev_angstrom": 0.034, "structure_from_learned_potential": {"lattice_angstrom": [[11.881, 0.0, 0.0], [0.0, 11.881, 0.0], [0.0, 0.0, 11.881]], "sites_fractional": [["Ge", 0.3424, 0.8627, 0.2201], ["O", 0.9092, 0.8361, 0.6863], ["Ge", 0.0694, 0.3155, 0.3071], ["O", 0.0935, 0.459, 0.6237], ["La", 0.7365, 0.4747, 0.7496], ["Ge", 0.7441, 0.9361, 0.3799], ["Ge", 0.4287, 0.0933, 0.1498], ["O", 0.9715, 0.5557, 0.3816], ["O", 0.6541, 0.0557, 0.3753], ["N", 0.0539, 0.6953, 0.5743], ["O", 0.3417, 0.0789, 0.6281], ["Ge", 0.2844, 0.4323, 0.2037], ["Ge", 0.0819, 0.1298, 0.918], ["O", 0.8916, 0.7807, 0.9216], ["O", 0.5833, 0.4819, 0.8624], ["N", 0.2182, 0.1985, 0.9226], ["O", 0.3708, 0.8484, 0.3595], ["La", 0.8482, 0.9459, 0.0175], ["O", 0.2118, 0.8127, 0.1821], ["Ge", 0.569, 0.3491, 0.5383], ["O", 0.2815, 0.0753, 0.4221], ["N", 0.2851, 0.5582, 0.5164], ["Ge", 0.2474, 0.585, 0.0002], ["Ge", 0.443, 0.5056, 0.8426], ["O", 0.0694, 0.9346, 0.5689], ["O", 0.9942, 0.8485, 0.1454], ["O", 0.4886, 0.1747, 0.2516], ["O", 0.1705, 0.2171, 0.2616], ["O", 0.0825, 0.0094, 0.3105], ["O", 0.5513, 0.1105, 0.817], ["Ge", 0.8846, 0.2192, 0.7516], ["Ge", 0.3202, 0.4209, 0.4594], ["O", 0.0223, 0.0478, 0.0182], ["O", 0.7149, 0.7072, 0.7609], ["O", 0.9841, 0.8047, 0.3874], ["Ge", 0.2616, 0.3383, 0.9551], ["Ge", 0.9845, 0.9064, 0.2836], ["O", 0.2888, 0.5686, 0.1427], ["Ge", 0.8318, 0.5376, 0.4226], ["N", 0.4914, 0.0453, 0.0242], ["N", 0.7428, 0.2605, 0.7725], ["N", 0.1478, 0.4415, 0.2762], ["Ge", 0.638, 0.1735, 0.7098], ["Ge", 0.253, 0.1624, 0.5427], ["O", 0.9389, 0.3095, 0.6514], ["O", 0.3176, 0.3342, 0.097], ["Ge", 0.398, 0.6317, 0.587], ["Ge", 0.8637, 0.7374, 0.7894], ["Ge", 0.9668, 0.8277, 0.5379], ["Ge", 0.6244, 0.8286, 0.7814], ["O", 0.5554, 0.5873, 0.3434], ["Ge", 0.2081, 0.0797, 0.2929], ["N", 0.1131, 0.1654, 0.6042], ["O", 0.3721, 0.4101, 0.3191], ["Ge", 0.6419, 0.5411, 0.2328], ["Ge", 0.6055, 0.1269, 0.9564], ["Ge", 0.9922, 0.5647, 0.6251], ["O", 0.5326, 0.2445, 0.6362], ["Ge", 0.4683, 0.8848, 0.9942], ["O", 0.3004, 0.7584, 0.5768], ["O", 0.9767, 0.2207, 0.8644], ["O", 0.1594, 0.704, 0.982], ["O", 0.7428, 0.1, 0.9715], ["O", 0.6891, 0.9037, 0.1235], ["N", 0.7679, 0.4717, 0.2989], ["O", 0.868, 0.5081, 0.564], ["O", 0.3673, 0.3763, 0.8547], ["N", 0.464, 0.822, 0.135], ["O", 0.7768, 0.4011, 0.0708], ["N", 0.6313, 0.8294, 0.3471], ["O", 0.6665, 0.4445, 0.5815], ["O", 0.8492, 0.9662, 0.2766], ["O", 0.7371, 0.9295, 0.7822], ["Ge", 0.7922, 0.9707, 0.6489], ["N", 0.8204, 0.9065, 0.5128], ["O", 0.6676, 0.6677, 0.1608], ["La", 0.4268, 0.9176, 0.5242], ["La", 0.3408, 0.0666, 0.8251], ["O", 0.4435, 0.5875, 0.7166], ["O", 0.3506, 0.8986, 0.9129], ["O", 0.449, 0.4298, 0.5305], ["O", 0.6861, 0.0713, 0.614], ["O", 0.9201, 0.6008, 0.7551], ["O", 0.0024, 0.3108, 0.4367], ["O", 0.5611, 0.2639, 0.9962], ["O", 0.1761, 0.4614, 0.9582], ["O", 0.5844, 0.8274, 0.9234], ["O", 0.5159, 0.7084, 0.5308], ["O", 0.1196, 0.0272, 0.8012], ["Ge", 0.1025, 0.7516, 0.1094], ["Ge", 0.6161, 0.6952, 0.423], ["O", 0.9067, 0.0697, 0.6951], ["N", 0.711, 0.2441, 0.2004], ["O", 0.6124, 0.2875, 0.4137], ["N", 0.2317, 0.3098, 0.5095], ["Ge", 0.0846, 0.579, 0.2936], ["O", 0.3731, 0.605, 0.9285], ["Ge", 0.6274, 0.1859, 0.3119], ["Ge", 0.8213, 0.3553, 0.2093], ["Ge", 0.0714, 0.3153, 0.5716], ["Ge", 0.6121, 0.8042, 0.1905], ["N", 0.3065, 0.0189, 0.1904], ["O", 0.563, 0.4464, 0.1516], ["O", 0.5228, 0.8727, 0.6895], ["O", 0.9563, 0.3043, 0.2117], ["Ge", 0.0575, 0.0421, 0.6672], ["O", 0.7558, 0.6609, 0.454], ["O", 0.173, 0.679, 0.3562], ["Ge", 0.6424, 0.3365, 0.0914], ["Ge", 0.1902, 0.6775, 0.5034], ["O", 0.0419, 0.6292, 0.1635]]}, "structure_after_r2scan": {"lattice_angstrom": [[11.67, 0.14, 0.186], [0.14, 11.651, -0.086], [0.186, -0.086, 12.258]], "sites_fractional": [["Ge", 0.3404, 0.868, 0.2134], ["O", 0.9062, 0.8446, 0.6812], ["Ge", 0.0658, 0.3119, 0.3238], ["O", 0.1048, 0.467, 0.6266], ["La", 0.7412, 0.4781, 0.7266], ["Ge", 0.7395, 0.9413, 0.3857], ["Ge", 0.3905, 0.1285, 0.13], ["O", 0.9671, 0.5293, 0.3902], ["O", 0.6412, 0.0586, 0.3847], ["N", 0.0538, 0.7019, 0.5662], ["O", 0.3671, 0.079, 0.6166], ["Ge", 0.2844, 0.4023, 0.2074], ["Ge", 0.0917, 0.1127, 0.9057], ["O", 0.8842, 0.7957, 0.9133], ["O", 0.5766, 0.5015, 0.8183], ["N", 0.2346, 0.1694, 0.9139], ["O", 0.3567, 0.8514, 0.3508], ["La", 0.8434, 0.952, 0.0246], ["O", 0.2336, 0.7839, 0.1615], ["Ge", 0.5804, 0.3579, 0.5203], ["O", 0.2841, 0.0679, 0.4274], ["N", 0.2871, 0.5632, 0.4926], ["Ge", 0.2467, 0.5614, 0.0074], ["Ge", 0.4307, 0.5038, 0.8256], ["O", 0.0651, 0.9408, 0.5568], ["O", 0.0018, 0.8544, 0.1523], ["O", 0.4746, 0.1578, 0.2416], ["O", 0.1769, 0.2156, 0.28], ["O", 0.0804, 0.0049, 0.3264], ["O", 0.5453, 0.1358, 0.8141], ["Ge", 0.8948, 0.2275, 0.7586], ["Ge", 0.3315, 0.4203, 0.4522], ["O", 0.022, 0.0391, 0.0038], ["O", 0.7118, 0.7194, 0.758], ["O", 0.9702, 0.8015, 0.3881], ["Ge", 0.2731, 0.3098, 0.9464], ["Ge", 0.9815, 0.9054, 0.2895], ["O", 0.3032, 0.5304, 0.1364], ["Ge", 0.8188, 0.5201, 0.4366], ["N", 0.4714, 0.0605, 0.0151], ["N", 0.7522, 0.2757, 0.7859], ["N", 0.1453, 0.4335, 0.2771], ["Ge", 0.6424, 0.2001, 0.7191], ["Ge", 0.2682, 0.1631, 0.5449], ["O", 0.9461, 0.3224, 0.662], ["O", 0.3247, 0.2812, 0.1028], ["Ge", 0.3936, 0.6252, 0.5776], ["Ge", 0.8614, 0.7495, 0.7854], ["Ge", 0.9598, 0.8322, 0.5348], ["Ge", 0.6195, 0.8443, 0.7839], ["O", 0.5518, 0.5941, 0.34], ["Ge", 0.2088, 0.0723, 0.3042], ["N", 0.1301, 0.17, 0.618], ["O", 0.3784, 0.3911, 0.3144], ["Ge", 0.6485, 0.5476, 0.2335], ["Ge", 0.5923, 0.1369, 0.953], ["Ge", 0.9992, 0.5748, 0.6279], ["O", 0.5621, 0.3072, 0.6535], ["Ge", 0.4741, 0.895, 0.0049], ["O", 0.2997, 0.7629, 0.563], ["O", 0.9974, 0.2203, 0.8568], ["O", 0.144, 0.6729, 0.9941], ["O", 0.7313, 0.1017, 0.9689], ["O", 0.6915, 0.9186, 0.1425], ["N", 0.7682, 0.4713, 0.3002], ["O", 0.8714, 0.5259, 0.5745], ["O", 0.3767, 0.3632, 0.8529], ["N", 0.4721, 0.8291, 0.1386], ["O", 0.7918, 0.3825, 0.0827], ["N", 0.6245, 0.8341, 0.3565], ["O", 0.7078, 0.431, 0.5226], ["O", 0.8472, 0.9751, 0.2866], ["O", 0.7274, 0.9494, 0.7717], ["Ge", 0.7879, 0.9885, 0.6453], ["N", 0.8127, 0.9158, 0.5152], ["O", 0.6813, 0.6777, 0.1708], ["La", 0.4316, 0.916, 0.5038], ["La", 0.354, 0.0236, 0.8071], ["O", 0.3832, 0.5811, 0.7112], ["O", 0.357, 0.8787, 0.9253], ["O", 0.4648, 0.4558, 0.5176], ["O", 0.6891, 0.1026, 0.6154], ["O", 0.9244, 0.6096, 0.7568], ["O", 0.0103, 0.3028, 0.4554], ["O", 0.5623, 0.2801, 0.9999], ["O", 0.1816, 0.4284, 0.9767], ["O", 0.5997, 0.8557, 0.9272], ["O", 0.5208, 0.7033, 0.5405], ["O", 0.1241, 0.0095, 0.7879], ["Ge", 0.1025, 0.7413, 0.1186], ["Ge", 0.6151, 0.695, 0.4242], ["O", 0.9098, 0.0794, 0.6919], ["N", 0.6979, 0.2439, 0.2134], ["O", 0.5466, 0.2593, 0.4226], ["N", 0.2482, 0.313, 0.5172], ["Ge", 0.0743, 0.5736, 0.3011], ["O", 0.3666, 0.5926, 0.9279], ["Ge", 0.6017, 0.1795, 0.3093], ["Ge", 0.8192, 0.3449, 0.2219], ["Ge", 0.0829, 0.3199, 0.5816], ["Ge", 0.6138, 0.814, 0.2011], ["N", 0.293, 0.0213, 0.1866], ["O", 0.5721, 0.4587, 0.147], ["O", 0.505, 0.8847, 0.7063], ["O", 0.9502, 0.2792, 0.2413], ["Ge", 0.062, 0.0422, 0.6617], ["O", 0.7551, 0.6591, 0.4539], ["O", 0.1626, 0.6826, 0.3493], ["Ge", 0.6481, 0.3348, 0.0985], ["Ge", 0.1902, 0.685, 0.4899], ["O", 0.0288, 0.6279, 0.1787]]}, "run_times": ["r²SCAN and HSE06 on the channel's crystal in our DFT code (4 atoms): 11 s on 16 vCPUs (Intel Xeon).", "melt, quench and vibrations of the glass with PET-MAD, 6 runs (111 atoms): 2,369 to 2,764 s each on 4 vCPUs (AMD EPYC).", "r²SCAN relaxation of the glass in our DFT code, 6 runs (111 atoms): 261 to 869 s each on 16 vCPUs (AMD EPYC, Intel Xeon).", "levels of the glass in our DFT code, once with HSE06 and twice with dielectric-dependent PBE0, 6 runs (111 atoms): 520 to 758 s each on 16 vCPUs (AMD EPYC, Intel Xeon).", "melt and quench of the insulator on the channel with PET-MAD, 10 runs (290 atoms): 1,099 to 2,039 s each on 16 vCPUs (AMD EPYC).", "r²SCAN relaxation of the stack in our DFT code, 10 runs (380 atoms): 411 to 968 s each on 16 vCPUs (AMD EPYC, Intel Xeon)."]}